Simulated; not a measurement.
{"formula": "FeSe2", "space_group": "Pnnm", "property": "the elastic constants, and the bulk, shear and Young's moduli", "method": {"name": "small strains, starting from the crystal as relaxed in r²SCAN", "program": "VASP 6.6.1", "run_in": "r²SCAN", "as_run": ["VASP strained the relaxed crystal, in r²SCAN."], "in_general": "The cell is strained slightly along each independent direction, its atoms are relaxed, and the elastic constants are read from the stresses, in the ground state's own method and magnetic order. The moduli are Hill's means for a dense polycrystal at 0 K. They say how a perfect crystal gives at first, and nothing of when it yields or breaks. Our DFT code, VASP or ABINIT gives the forces and stresses, and our own scripts fit the constants to them. Outside our DFT code they also relax the atoms, and they correct VASP's stress for its cutoff."}, "notes": ["VASP strained the relaxed crystal, in r²SCAN."], "structure": {"cell": {"a": 4.781, "b": 5.756, "c": 3.582}, "sites": [["Fe", "2a", 0, 0, 0], ["Se", "4g", 0.2136, 0.3696, 0]], "relaxed_in": "r²SCAN", "starting_structure": "a measured one from the Crystallography Open Database"}, "values": {"bulk_modulus_in_GPa": 125, "shear_modulus_in_GPa": 102, "Young's_modulus_in_GPa": 241}, "notes_on_the_results": {"notes": ["Elastic constants in GPa (atoms relaxed under strains of about 1%, x along a and y in the plane of a and b): C₁₁ = 248, C₁₂ = 42.0, C₁₃ = 81.2, C₂₂ = 311, C₂₃ = 37.3, C₃₃ = 245, C₄₄ = 79.1, C₅₅ = 111, C₆₆ = 117.", "A polycrystal, by Hill's mean: bulk modulus 125 GPa, shear modulus 102 GPa, Young's modulus 241 GPa, Poisson's ratio 0.18."]}, "run_times": {"this_calculation": ["The learned potential PET-OMat, finite-difference Hessian to precondition DFT's relaxation, 6 runs (6 atoms): 8 to 16 s each on 4 vCPUs, summing to 86 s.", "VASP, r²SCAN relaxation in a fixed cell for the elastic constants, 6 runs (6 atoms, 480 k-points): from 2.2 min to 5.8 min (both of those: 3 steps) on 16 vCPUs, summing to 27 min.", "Together these used 7.3 vCPU-hours."]}}